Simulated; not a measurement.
{"formula": "LaV(PO4)2", "space_group": "C2", "property": "infrared spectrum", "method": {"name": "r²SCAN+U (U = 1 eV on V), from the harmonic vibrations at Γ and the Born charges, with those charges from Berry phases, and with the electronic permittivity in HSE06", "program": "dft", "known_error": "In our tests of r²SCAN on 200 measured infrared and Raman lines of 41 crystals, half of the frequencies were within 1.6% and nine in ten within 7%, soft ones worst, but no intensity was compared with a measurement; none of those tests was on a magnet."}, "notes": ["In our tests HSE06's electronic permittivity was 5% below the measured one in MnO, and 7 to 25% below PBEsol+U's in four oxides.", "By symmetry, the optical modes are 16A + 17B, seen in both Raman and infrared spectra.", "Only a few kinds of bond are examined in naming a mode's motion, so it may also stretch others.", "The magnetic order has less symmetry than the atoms, and the modes are averaged over its domains, so any splitting that it causes is left out.", "The lines are at their harmonic, transverse frequencies. Stability away from Γ wasn't calculated. Intensities are areas, averaged over directions and for a mole of the formula as it's written. A relative one has the largest as 100. Brackets give the direction of the field that is absorbed. Only the main shares of the kinetic energy are given.", "The remaining notes are on the crystal's structure and ground state.", "In our tests on oxides, the gap in r²SCAN with a U missed measured ones by 0.5 eV on average, and was about as often too wide as too narrow.", "r²SCAN+U can choose the wrong magnetic order, or give one to a crystal that really has none."], "caution": "Some of these results are doubtful; see the notes after them.", "values": {"infrared_active_lines": 33, "strongest_line_cm-1": 1075, "its_intensity_km_per_mol": 2418, "total_intensity_km_per_mol": 11003, "highest_polar_longitudinal_frequency_cm-1": 1207, "lines": [{"frequency_cm-1": 85, "symmetry": "A (∥ b)", "relative_intensity": 8, "raman_active": true, "kinetic_energy": "O 46%, La 45%"}, {"frequency_cm-1": 93, "symmetry": "B (⊥ b)", "relative_intensity": 4, "raman_active": true, "kinetic_energy": "La 62%, O 18%"}, {"frequency_cm-1": 143, "symmetry": "A (∥ b)", "relative_intensity": 0, "raman_active": true, "kinetic_energy": "O 64%, V 21%", "motion": "turns PO₄ groups"}, {"frequency_cm-1": 157, "symmetry": "B (⊥ b)", "relative_intensity": 0, "raman_active": true, "kinetic_energy": "O 97%", "motion": "turns PO₄ groups"}, {"frequency_cm-1": 174, "symmetry": "A (∥ b)", "relative_intensity": 0, "raman_active": true, "kinetic_energy": "O 74%, P 20%"}, {"frequency_cm-1": 179, "symmetry": "B (⊥ b)", "relative_intensity": 11, "raman_active": true, "kinetic_energy": "O 52%, La 36%"}, {"frequency_cm-1": 208, "symmetry": "B (⊥ b)", "relative_intensity": 2, "raman_active": true, "kinetic_energy": "O 79%, P 20%", "motion": "shifts PO₄ groups"}, {"frequency_cm-1": 216, "symmetry": "A (∥ b)", "relative_intensity": 0, "raman_active": true, "kinetic_energy": "O 71%, P 29%", "motion": "shifts PO₄ groups"}, {"frequency_cm-1": 231, "symmetry": "A (∥ b)", "relative_intensity": 0, "raman_active": true, "kinetic_energy": "O 94%", "motion": "turns PO₄ groups"}, {"frequency_cm-1": 237, "symmetry": "B (⊥ b)", "relative_intensity": 7, "raman_active": true, "kinetic_energy": "O 68%, La 20%", "motion": "turns PO₄ groups"}, {"frequency_cm-1": 263, "symmetry": "B (⊥ b)", "relative_intensity": 5, "raman_active": true, "kinetic_energy": "O 82%", "motion": "turns PO₄ groups"}, {"frequency_cm-1": 305, "symmetry": "A (∥ b)", "relative_intensity": 28, "raman_active": true, "kinetic_energy": "V 53%, O 44%"}, {"frequency_cm-1": 319, "symmetry": "B (⊥ b)", "relative_intensity": 14, "raman_active": true, "kinetic_energy": "V 66%, O 26%"}, {"frequency_cm-1": 367, "symmetry": "A (∥ b)", "relative_intensity": 1, "raman_active": true, "kinetic_energy": "O 84%, P 15%"}, {"frequency_cm-1": 412, "symmetry": "B (⊥ b)", "relative_intensity": 4, "raman_active": true, "kinetic_energy": "O 64%, V 33%", "motion": "bends PO₄ groups"}, {"frequency_cm-1": 438, "symmetry": "A (∥ b)", "relative_intensity": 0, "raman_active": true, "kinetic_energy": "O 98%", "motion": "bends PO₄ groups"}, {"frequency_cm-1": 444, "symmetry": "B (⊥ b)", "relative_intensity": 36, "raman_active": true, "kinetic_energy": "O 67%, V 33%", "motion": "stretches V–O"}, {"frequency_cm-1": 460, "symmetry": "A (∥ b)", "relative_intensity": 0, "raman_active": true, "kinetic_energy": "O 98%", "motion": "bends PO₄ groups"}, {"frequency_cm-1": 470, "symmetry": "B (⊥ b)", "relative_intensity": 2, "raman_active": true, "kinetic_energy": "O 97%", "motion": "bends PO₄ groups"}, {"frequency_cm-1": 530, "symmetry": "B (⊥ b)", "relative_intensity": 9, "raman_active": true, "kinetic_energy": "O 70%, P 29%", "motion": "bends PO₄ groups"}, {"frequency_cm-1": 539, "symmetry": "A (∥ b)", "relative_intensity": 0, "raman_active": true, "kinetic_energy": "O 70%, P 30%", "motion": "bends PO₄ groups"}, {"frequency_cm-1": 560, "symmetry": "B (⊥ b)", "relative_intensity": 2, "raman_active": true, "kinetic_energy": "O 70%, P 30%", "motion": "bends PO₄ groups"}, {"frequency_cm-1": 562, "symmetry": "A (∥ b)", "relative_intensity": 5, "raman_active": true, "kinetic_energy": "O 62%, P 33%", "motion": "bends PO₄ groups"}, {"frequency_cm-1": 645, "symmetry": "B (⊥ b)", "relative_intensity": 17, "raman_active": true, "kinetic_energy": "O 66%, P 25%", "motion": "bends PO₄ groups"}, {"frequency_cm-1": 665, "symmetry": "A (∥ b)", "relative_intensity": 0, "raman_active": true, "kinetic_energy": "O 84%, P 16%", "motion": "bends PO₄ groups"}, {"frequency_cm-1": 937, "symmetry": "B (⊥ b)", "relative_intensity": 17, "raman_active": true, "kinetic_energy": "O 59%, P 41%", "motion": "stretches P–O antisymmetrically"}, {"frequency_cm-1": 967, "symmetry": "B (⊥ b)", "relative_intensity": 11, "raman_active": true, "kinetic_energy": "O 87%", "motion": "stretches P–O"}, {"frequency_cm-1": 971, "symmetry": "A (∥ b)", "relative_intensity": 80, "raman_active": true, "kinetic_energy": "O 63%, P 37%", "motion": "stretches P–O antisymmetrically"}, {"frequency_cm-1": 977, "symmetry": "A (∥ b)", "relative_intensity": 19, "raman_active": true, "kinetic_energy": "O 87%", "motion": "stretches P–O"}, {"frequency_cm-1": 986, "symmetry": "B (⊥ b)", "relative_intensity": 60, "raman_active": true, "kinetic_energy": "O 62%, P 37%", "motion": "stretches P–O antisymmetrically"}, {"frequency_cm-1": 1009, "symmetry": "A (∥ b)", "relative_intensity": 8, "raman_active": true, "kinetic_energy": "O 65%, P 35%", "motion": "stretches P–O antisymmetrically"}, {"frequency_cm-1": 1075, "symmetry": "B (⊥ b)", "relative_intensity": 100, "raman_active": true, "kinetic_energy": "O 67%, P 33%", "motion": "stretches P–O antisymmetrically"}, {"frequency_cm-1": 1152, "symmetry": "A (∥ b)", "relative_intensity": 0, "raman_active": true, "kinetic_energy": "O 62%, P 38%", "motion": "stretches P–O antisymmetrically"}]}, "structure": {"cell": {"a": 7.942, "b": 5.236, "c": 7.281, "beta": 93.92}, "sites": [["La", "2a", 0, 0, 0], ["V", "2b", 0, 0.9639, 0.5], ["P", "4c", 0.1313, 0.4598, 0.2787], ["O", "4c", 0.0088, 0.2313, 0.2969], ["O", "4c", 0.0345, 0.7161, 0.2805], ["O", "4c", 0.1997, 0.4249, 0.087], ["O", "4c", 0.2385, 0.9528, 0.5599]], "relaxed_in": "r²SCAN+U (U = 1 eV on V)", "starting_structure": "a calculated one from the Alexandria database"}, "ground_state": {"method": "r²SCAN+U", "program": "dft", "energy_above_hull_meV_per_atom": 22, "magnetic_order": "antiferromagnetic"}, "notes_on_the_results": {"notes": ["The second strongest line, at 971 cm⁻¹, is 80% as strong as the strongest, so a small error could make them change places.", "The Born charges, as means over directions and each element's atoms, are 4.19 for La, 3.73 for V, 3.93 for P and −1.97 for O. A line's dipole needn't follow from the mean Born charges, since their principal values run from 3.19 to 4.58 for V and from −3.67 to −1.05 for O."]}, "run_times": {"this_property": ["r²SCAN+U finite-difference Γ-point phonons with their ground state (24 atoms, 54 k-points, spin-polarised): 2.0 h on 16 vCPUs (AMD EPYC).", "r²SCAN+U single point with Berry-phase polarisation, 73 runs (24 atoms, 96 k-points, spin-polarised): 42 to 71 s each on 16 vCPUs (AMD EPYC), summing to 64 min.", "HSE06 single point (24 atoms, 16 k-points, spin-polarised): 8.3 min on 16 vCPUs (AMD EPYC).", "HSE06 DFPT permittivity and Born charges with their ground state (24 atoms, 16 k-points, further k-points of its own for the field's response, spin-polarised): 5.1 min on 32 vCPUs (AMD EPYC).", "Together these used 53 vCPU-hours."]}}